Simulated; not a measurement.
{"formula": "KAgPaSe4", "space_group": "P2_1/m", "property": "electric field gradients and quadrupole couplings", "method": {"name": "r²SCAN+rVV10", "program": "dft", "known_error": "In our tests on 74 crystals, 83 quadrupole couplings of various elements lay typically 10% from the measured ones, and within 25% four times in five, though small ones can be far off."}, "notes": ["The gradients are for atoms at rest. Vzz is the tensor's principal value of largest size. A coupling is the size of eQVzz/h, for the isotope's tabulated quadrupole moment Q (Stone, IAEA, INDC(NDS)-0833, 2021). A site's number counts its element's sites in the structure's order.", "Spin–orbit coupling is left out, which can move the gradients at and beside Pa. In our tests it moved some heavy elements' by next to nothing, and Bi's in Bi₂Se₃ by over half.", "The remaining notes are on the crystal's structure and ground state.", "Few compounds of Pa have been made, so a missing competing phase is likelier than usual."], "caution": "Some of these results are doubtful; see the notes after them.", "structure": {"cell": {"a": 7.266, "b": 5.778, "c": 9.468, "beta": 112.96}, "sites": [["K", "2e", 0.1983, 0.25, 0.4506], ["Ag", "2e", 0.0476, 0.25, 0.7888], ["Pa", "2e", 0.7127, 0.25, 0.9389], ["Se", "2e", 0.1438, 0.25, 0.0876], ["Se", "2e", 0.6788, 0.25, 0.6421], ["Se", "4f", 0.3429, 0.5158, 0.7994]], "relaxed_in": "r²SCAN+rVV10", "starting_structure": "a calculated one from the Alexandria database"}, "values": {"sites": {"K": {"Vzz_1e21_V_per_m2": 1.24, "asymmetry": 0.56, "Vzz_axis": "at 26° to its shortest bond (to Se)", "isotope": "39K", "quadrupole_coupling_size_MHz": 1.8, "highest_NQR_line_MHz": 0.946}, "Ag": {"Vzz_1e21_V_per_m2": -9.59, "asymmetry": 0.35}, "Pa": {"Vzz_1e21_V_per_m2": null}, "Se1": {"Vzz_1e21_V_per_m2": -5.61, "asymmetry": 0.14}, "Se2": {"Vzz_1e21_V_per_m2": 15.5, "asymmetry": 0.02}, "Se3": {"Vzz_1e21_V_per_m2": 29.8, "asymmetry": 0.38}}}, "ground_state": {"method": "r²SCAN+rVV10", "program": "dft", "energy_above_hull_meV_per_atom": 38, "magnetic_order": "none"}, "notes_on_the_results": {"notes": ["In 10²¹ V/m², Vzz comes out as +23.1 (asymmetry 0.64) at Pa. That isn't given as a value, since the f shell may be partly filled, and this calculation can't be relied on for which of its orbitals are filled.", "At Ag, Se1, Se2 and Se3, a coarser mesh of k-points may change the gradient by up to a quarter, or by 0.04 × 10²¹ V/m² where it is small."]}, "run_times": {"this_property": ["r²SCAN+rVV10 single point with electric field gradients, 2 runs (14 atoms): 31 s (270 k-points) and 55 s (490 k-points) on 16 vCPUs (Intel Xeon)."]}}